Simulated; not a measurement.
{"film": "amorphous In–Ga–Zn oxide (In:Ga:Zn = 4:2:3)", "defect": "one added H", "method": "Plane-wave PAW DFT in VASP 6.6.1, with the potentials In_d, Ga_d_GW, Zn, O and H, at 450 eV, in a periodic amorphous cell of about 72 metal atoms, made self-consistent at the one k-point (¼, ¼, ¼). Each run begins with a rough one in PBEsol, which in a charged cell gives a BRMIX warning, as it starts from neutral atoms. Every run is a single point at a structure that r²SCAN relaxed in our DFT code, in a cell that a learned potential had quenched. A defect's structure is a minimum from a search about one site. It needn't be the lowest there, nor its charge the stable one. The cell has one defect for about 100 O, and a uniform background cancels any charge. Its O are matched to the perfect film's by the least movement, which also names any vacant site, and a distance from the defect is from the nearest of that site and its H. r²SCAN and LAK are meta-GGAs, and HSE06 is a screened hybrid. A quadrupole coupling, as NMR sees it, is C_Q = eQV_zz/h, where V_zz is the largest principal value in size of the electric field gradient at the nucleus, with the atoms at rest and no spin. η is that tensor's asymmetry, from 0 to 1, and near 1 the sign of C_Q means little. Q is 2.85783 for ²H, −25.58 for ¹⁷O, 772 for ¹¹⁵In, 107 for ⁷¹Ga and 122 for ⁶⁷Zn, in mb (Pyykkö, Mol. Phys. 116, 1328, 2018), the last good to 8%. The cores are frozen, so their polarisation is left out. The atoms described are any H, any hydroxyl's O, the nearest metal to any H on metal and, where electrons are trapped, the nearby metal or pair of metals whose spheres gain most s electrons in r²SCAN. Beside an H, those must also match the metals that hold the electrons in our DFT code. If that leaves no O or no metal, the most changed one is added, which is that within 4 Å whose 1s level the defect moves most, up or down. In, Ga and Zn count as bonded to O within 2.65, 2.35 and 2.5 Å, and to H within 2.45, 2.2 and 2.25, and H to O within 1.3.", "film's_making": "The film is modelled by 6 cubic, periodic and stoichiometric cells of 168 atoms, with no surface and no hydrogen of their own. A learned potential cooled each from a melt, at 10 K/ps from 1,900 to 700 K, at no pressure. 2 more of this film's cells were dropped for beginning to crystallise. r²SCAN relaxed the cells to zero pressure, though a cube keeps a shear stress of about 1 GPa, and aged them: it put a vacancy (neutral, and +2) or a proton at each O, or a hydride beside each metal atom, relaxed, undid that and relaxed again, and kept any form that was over 0.04 eV lower with no O–O or metal–metal bond. A wider search can still find lower ones. A sputtered or ALD film isn't made so, and its structure may differ.", "known_errors": "Against PySCF's r²SCAN with all electrons in 11 small molecules, the gradients at In, Ga and Zn were on average 10 to 12% too small with the usual potentials, and 2 to 4% with semicore ones, which free the next s and p shells. With either they were about 4% too small at O, and 3% too large at H. In four cells of amorphous InGaZnO₄, semicore potentials raised In's by 10%, Ga's by 9% and Zn's by 4%. No value here is corrected for that. In five defects' cells with the usual potentials, a cutoff of 600 eV or four k-points moved an element's in r²SCAN by under 1% on average. No larger cell was tried, and no second code has repeated a film.", "lab_check": "Against seven measured couplings of Zn, Ga and O in crystalline oxides and hydroxides, r²SCAN's median miss was 20%, which misses our bar of 15%, LAK's 20% and HSE06's 18%. r²SCAN's were 20 to 26% too small at three Ga, 43% at the one Zn, and up to 17% too large at three O. With semicore potentials, which we tried afterwards, its median miss was 18%. We found none at In or H, or in a film.", "series": "Quadrupole couplings: added H atoms in amorphous In–Ga–Zn oxide (In:Ga:Zn = 4:2:3)", "cell": {"name": "cell 6, site 86", "atoms_with_no_defect": "In32 Ga16 Zn24 O96", "side_Å": 13.03, "film's_density_g/cm³": 6.04}, "charge": "+1", "hydrogen_is": "a hydroxyl", "atoms_within_4_Å_of_the_defect_or_described_below,_by_their_numbers_in_this_cell,_xyz_in_Å": "H 168: 0.00 0.00 0.00; O 121: 0.93 -0.35 -0.08; O 86: -1.53 0.68 0.59; Ga 37: 1.54 -0.31 1.71; Zn 64: 1.84 0.95 -1.18; O 101: 0.97 1.53 2.13; Ga 47: -2.75 -0.60 0.11; O 147: 0.08 -0.99 2.69; In 9: -1.01 1.01 2.74; O 81: 1.43 2.76 -0.47; O 160: -1.16 1.82 -2.34; Zn 53: -2.27 2.20 -0.59; Zn 62: 0.19 3.11 0.96; O 148: 0.21 -3.46 0.23; O 83: 1.67 0.35 -3.04; O 151: 2.45 -2.16 1.40; In 18: -0.89 -2.82 2.06; O 145: -3.08 -0.92 -1.66; O 127: -2.67 -2.17 1.11; Ga 36: 1.99 -3.14 -0.11; O 92: 3.31 0.23 2.11; In 19: 0.16 3.38 -2.10; O 138: -1.11 3.82 -0.37", "nuclei": [{"nucleus": "²H of atom 168", "is": "a hydroxyl's H", "neighbours_(and_how_many_O_each_metal_has)": "nearest O at 0.995 and 1.77 Å; its O has Ga at 1.89 Å (5 O), Zn at 1.93 Å (4 O)", "C_Q_MHz": {"r²SCAN": 0.208, "LAK": 0.207, "HSE06": 0.209}, "η": {"r²SCAN": 0.06, "LAK": 0.06, "HSE06": 0.05}}, {"nucleus": "¹⁷O of atom 121", "is": "a hydroxyl's O", "neighbours_(and_how_many_O_each_metal_has)": "Ga at 1.89 Å (5 O), Zn at 1.93 Å (4 O); H at 0.995 Å", "from_the_defect_Å": 0.99, "in_the_perfect_film": "Ga at 1.85 Å (5 O), Zn at 1.89 Å (4 O), Ga at 1.89 Å (4 O)", "moved_from_there_Å": 0.56, "in_the_perfect_film_in_r²SCAN": {"C_Q_MHz": 4.81, "η": 0.27}, "C_Q_MHz": {"r²SCAN": -5.02, "LAK": -5.23, "HSE06": -5.07}, "η": {"r²SCAN": 0.89, "LAK": 0.78, "HSE06": 0.91}}, {"nucleus": "⁷¹Ga of atom 36", "is": "the most changed metal within 4 Å", "neighbours": "O at 1.81, 1.84, 1.85 and 1.93 Å; nearest metal Ga at 3.15 Å", "from_the_defect_Å": 3.72, "in_the_perfect_film": "O at 1.82, 1.84, 1.86 and 1.89 Å; nearest metal Ga at 2.94 Å", "moved_from_there_Å": 0.71, "in_the_perfect_film_in_r²SCAN": {"C_Q_MHz": 18.1, "η": 0.76}, "C_Q_MHz": {"r²SCAN": -19.0, "LAK": -19.2, "HSE06": -19.9}, "η": {"r²SCAN": 0.85, "LAK": 0.86, "HSE06": 0.84}}], "other_atoms_within_4_Å": {"columns": "the atom (and its neighbours), its distance from the defect in Å, C_Q in MHz in the perfect film in r²SCAN, the same here in r²SCAN, LAK and HSE06, and η here in r²SCAN", "rows": ["O 86 (InGaZn) 1.77 5.49 -3.73 -3.55 -3.89 0.97", "Ga 37 (5 O) 2.33 16.9 -14.1 -14.3 -14.7 0.32", "Zn 64 (4 O) 2.39 19.6 19.5 19.8 19.7 0.06", "O 101 (In2GaZn) 2.79 3.33 -3.18 -2.96 -3.37 0.99", "Ga 47 (4 O) 2.82 20.2 18.0 18.1 18.9 0.48", "O 147 (In2Ga) 2.87 3.40 3.26 2.99 3.48 0.57", "In 9 (6 O) 3.09 114 -144 -143 -150 0.75", "O 81 (InZn3) 3.15 -1.84 1.88 1.87 -1.84 0.96", "O 160 (InGaZn) 3.18 4.42 4.41 4.12 4.61 0.75", "Zn 53 (5 O) 3.22 -16.7 -17.0 -17.3 -17.8 0.44", "Zn 62 (4 O) 3.26 51.8 50.8 51.7 50.9 0.29", "O 148 (In2GaZn) 3.48 3.18 2.67 2.44 2.75 0.68", "O 83 (InZn3) 3.49 2.53 2.68 2.52 2.77 0.81", "O 151 (Ga3Zn) 3.55 2.73 -2.21 -2.07 -2.33 0.78", "In 18 (6 O) 3.61 110 124 122 132 0.28", "O 145 (InGaZn) 3.61 4.55 4.46 4.06 4.72 0.94", "O 127 (In2GaZn) 3.62 -2.00 -1.85 -1.80 -1.89 0.69", "O 92 (In2Ga2, was InGa3) 3.93 2.50 -2.93 -2.86 -3.04 0.38", "In 19 (5 O) 3.98 168 161 158 169 0.76", "O 138 (InZn3) 3.99 -1.16 -1.25 -1.16 -1.27 0.55"]}, "run_times": ["r²SCAN ground state, with core levels and field gradients, in VASP, 2 runs (168 to 169 atoms): 496 to 1,279 s each on 16 vCPUs (AMD EPYC).", "LAK ground state, with core levels and field gradients, in VASP (169 atoms): 721 s on 16 vCPUs (Intel Xeon).", "HSE06 ground state, with core levels and field gradients, in VASP (169 atoms): 3,475 s on 16 vCPUs (AMD EPYC)."]}